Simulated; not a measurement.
{"formula": "CaAu2SnSe4", "space_group": "I222", "property": "Seebeck coefficient against doping and temperature", "of": {"carriers": "holes"}, "method": {"name": "Boltzmann equation at a constant relaxation time, on r²SCAN's bands with spin–orbit coupling and without rVV10", "program": "The DFT code and BoltzTraP2 26.3.1", "known_error": "In our only tests with gaps over 1 eV in r²SCAN, on three oxides and TiCoSb, whose gaps reach 2.2 eV, it fell short of all 14 measured coefficients, typically by a third."}, "notes": ["Each mass is that of one parabolic band with as many holes and the same conductivity or Seebeck coefficient.", "The values without an axis are for grains of all orientations side by side.", "While one sign of carrier conducts, the coefficient depends on how the relaxation time changes with energy, and not on its length. The second set of values has scattering in proportion to the density of states, which in doped crystals missed measurements by more, nearly always falling short, and sometimes had the wrong sign.", "The highest power factor is sought among the dopings of 10¹⁷ to 10²¹ per cm³ that give the coefficient the carriers' own sign, and leave the Fermi level within 0.5 eV of the gap.", "Doping only moves the Fermi level in the static crystal's bands, which is crude at 10²¹ per cm³. Phonon drag and polarons are left out, and whether the crystal can be so doped or so heated isn't calculated.", "The remaining notes are on the crystal's structure and ground state.", "The gap in r²SCAN+rVV10 is typically 20 to 30% too narrow, by our tests."], "values": {"net_doping_per_cm3": [1e+18, 1e+19, 1e+20, 1e+21], "seebeck_coefficient_microvolt_per_K": {"300 K": [484, 288, 113, 28], "600 K": [568, 371, 182, 53], "900 K": [618, 422, 229, 76]}, "seebeck_coefficient_with_scattering_by_density_of_states_microvolt_per_K": {"300 K": [444, 249, 83, -26], "600 K": [524, 326, 139, -14], "900 K": [566, 369, 175, 4]}, "seebeck_coefficient_by_axis_microvolt_per_K": {"a": {"300 K": [505, 309, 132, 30], "600 K": [594, 396, 204, 60], "900 K": [639, 445, 251, 89]}, "b": {"300 K": [480, 284, 108, 35], "600 K": [564, 366, 178, 61], "900 K": [617, 420, 228, 82]}, "c": {"300 K": [485, 289, 113, 18], "600 K": [567, 369, 179, 39], "900 K": [613, 416, 222, 62]}}, "conductivity_over_relaxation_time_1e18_per_ohm_m_s": {"300 K": [0.036, 0.36, 3.5, 24], "600 K": [0.034, 0.34, 3.3, 22], "900 K": [0.031, 0.31, 2.9, 20]}, "conductivity_over_relaxation_time_by_axis_1e18_per_ohm_m_s": {"a": {"300 K": [0.011, 0.11, 1.3, 12], "600 K": [0.013, 0.13, 1.3, 12], "900 K": [0.013, 0.13, 1.3, 10]}, "b": {"300 K": [0.057, 0.56, 5.3, 35], "600 K": [0.051, 0.51, 4.8, 33], "900 K": [0.045, 0.45, 4.3, 30]}, "c": {"300 K": [0.041, 0.41, 4.1, 25], "600 K": [0.039, 0.39, 3.8, 23], "900 K": [0.034, 0.34, 3.3, 20]}}, "undoped_seebeck_coefficient_microvolt_per_K": {"600 K": -185, "900 K": 9}, "undoped_seebeck_coefficient_with_scattering_by_density_of_states_microvolt_per_K": {"600 K": -465, "900 K": -117}, "undoped_seebeck_coefficient_by_axis_microvolt_per_K": {"a": {"600 K": -871, "900 K": -503}, "b": {"600 K": -8, "900 K": 164}, "c": {"600 K": 417, "900 K": 329}}, "undoped_conductivity_over_relaxation_time_1e18_per_ohm_m_s": {"600 K": 1.3e-05, "900 K": 0.0016}, "undoped_conductivity_over_relaxation_time_by_axis_1e18_per_ohm_m_s": {"a": {"600 K": 1.3e-05, "900 K": 0.0014}, "b": {"600 K": 1.7e-05, "900 K": 0.002}, "c": {"600 K": 9.4e-06, "900 K": 0.0013}}, "undoped_carriers_of_each_sign_per_cm3": {"600 K": 160000000000000.0, "900 K": 2.6e+16}, "fermi_level_below_the_valence_band_top_eV": {"300 K": [-0.08, -0.02, 0.07, 0.34], "600 K": [-0.22, -0.1, 0.05, 0.32], "900 K": [-0.38, -0.2, 0.0, 0.29]}, "conductivity_mass_in_electron_masses": {"300 K": [0.77, 0.78, 0.8, 1.2], "600 K": [0.82, 0.82, 0.85, 1.3], "900 K": [0.92, 0.92, 0.96, 1.4]}, "seebeck_mass_in_electron_masses": {"300 K": [0.93, 0.93, 0.9, 0.94], "600 K": [0.89, 0.89, 0.88, 0.9], "900 K": [0.89, 0.89, 0.88, 0.88]}, "highest_power_factor_over_relaxation_time_1e10_W_per_m_K2_s": {"300 K": 4.7, "600 K": 11, "900 K": 18}, "doping_at_that_power_factor_per_cm3": {"300 K": 7e+19, "600 K": 1e+20, "900 K": 2e+20}, "seebeck_coefficient_at_that_power_factor_microvolt_per_K": {"300 K": 141, "600 K": 153, "900 K": 162}, "gap_of_these_bands_eV": 1.32}, "structure": {"cell": {"a": 6.697, "b": 7.294, "c": 8.876}, "sites": [["Ca", "2a", 0, 0, 0], ["Au", "4h", 0.5, 0.2853, 0], ["Sn", "2d", 0, 0.5, 0], ["Se", "8k", 0.2111, 0.288, 0.8337]], "relaxed_in": "r²SCAN+rVV10", "starting_structure": "a calculated one from the Alexandria database"}, "ground_state": {"method": "r²SCAN+rVV10", "program": "dft", "energy_above_hull_meV_per_atom": 93, "magnetic_order": "none"}, "notes_on_the_results": {"notes": ["The bands have a gap of 1.32 eV, against a gap of 1.38 eV without spin–orbit coupling.", "Within 0.3 eV of their top, the valence bands have maxima at the zone-boundary point k = (0, 0, 1) (one valley). Here k is in the reciprocal axes of the conventional cell. Valleys with a barrier of under 15 meV between them count as one. Where two bands cross, the interpolation can make the crossing look like a valley.", "The sums count the calculated bands' states within 1.2 eV of the band edges, with BoltzTraP2's limit on the Fermi function's argument (fd._FD_XMAX) set to 60. For the second set, our script finds the mean squared velocity at each energy in bins of 0.005 meV, on up to eight randomly shifted k-meshes.", "BoltzTraP2 interpolated the bands from 174 k-points that symmetry leaves distinct, and misses further points near the edges by about 1 meV. As a check, the sums were repeated with those further points in the interpolation, with other random shifts. That changes the given tables of Seebeck coefficients and conductivities by 1% or less, with a coefficient's size taken as at least 86 μV/K and at most 500.", "The undoped values hang on the gap, and the coefficient above all on the assumption that electrons and holes have the same relaxation time. At 900 K the two sets disagree even in its sign, so the bands alone don't settle it. At 600 and 900 K they hold only for a perfect crystal, since a real one's defects can outnumber so few carriers. At 300 K so few carriers cross the gap that they aren't given."]}, "run_times": {"this_property": ["r²SCAN single point, 2 runs (8 atoms): 9 s (48 k-points) and 18 s (192 k-points) on 4 vCPUs (AMD EPYC).", "r²SCAN single point with band energies, 2 runs (8 atoms, 48 k-points): 10 s (bands at 8 k-points) and 22 s (bands at 70 k-points) on 4 vCPUs (AMD EPYC).", "r²SCAN+SOC single point with band energies, 3 runs (8 atoms, 48 k-points): from 38 s (bands at 87 k-points) to 68 s (bands at 81 k-points) on 16 vCPUs (Intel Xeon), summing to 2.5 min.", "BoltzTraP2, band interpolation and Boltzmann transport, 2 runs (8 atoms, 12 bands): 21 s (174 irreducible k-points) and 22 s (206 irreducible k-points) on 4 vCPUs (AMD EPYC).", "BoltzTraP2, band interpolation and search for valleys (8 atoms, 12 bands, 174 irreducible k-points): 2 s on 4 vCPUs (AMD EPYC).", "Together these used 46 vCPU-minutes."]}}